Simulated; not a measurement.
{"subject": "Diffusion of Si along the coincidence interface of Cu(111) with O-terminated α-quartz SiO2(0001)", "series": ["Solutes and the host's own atoms diffusing along the coincidence interface of Cu(111) with O-terminated α-quartz SiO2(0001), in which the moving element changes", "Diffusion of Si along interfaces of Cu (fcc), in which the liner or cap changes"], "method": "Plane-wave PAW r²SCAN, at a cutoff of 540 eV, with no spin–orbit coupling, zero-point energy, tunnelling or entropy. The periodic cell has 138 sites and one defect, 8.8 Å from its images. Its size is fixed, as are the atoms at its second interface, 14.3 Å away through the Cu and 10.8 Å on the other side. The perfect crystal's cell has 108 sites, and meshes that are about as dense. A learned potential proposed the defect's forms and the hops between them, some of several atoms at once, from 4.5 Å into the Cu, where heights are negative, to 1.0 Å beyond the interface. The guest wasn't tried on the sites of the SiO2 or inside that, where it may lie lower. An optimiser of ours then relaxed on r²SCAN's forces the forms that might be lowest, and the forms and saddles of the lowest routes, aiming at 0.03 eV/Å, on 6 k-points and with a Gaussian smearing of 0.25 eV. Those runs had no spin. It passed by those of the host's hops that the potential, corrected by the case's DFT results, put about 0.3 eV or more under their route's top. For some lesser hop it found only a path that stays under the route's top, and no saddle. Hops in which atoms pass from site to site in a ring round the cell were left out. Each relaxed hop was traced from end to end, in steps that move no atom by more than about 1 Å, so a short one may have no points but its ends and its top. No frequencies were calculated. Each energy is a single point on 36 k-points, with a search for lower electronic states, extrapolated from a smearing of 0.15 eV. There the program solves a few k-points and interpolates to the rest, and the search's trials take a coarser mesh. The other methods are such single points on r²SCAN's deciding structures, on 36 k-points, scaled to their own volume of Cu: PBEsol (510 eV, lengths × 0.9964) and RPBE (510 eV, lengths × 1.0269). Lengths, charges and moments are r²SCAN's. A route is a chain of hops that carries Si on without end, at least partly along the named direction, and its migration barrier is its highest point over that defect's lowest form. A guest and its vacancy or extra atom travel together, within about half the cell's width, so routes on which they part are left out. Each activation energy counts from the lowest state in its own cell, so where the interface binds the mover it can have a higher one than the crystal and still carry more. An activation energy adds the cost of forming that defect from the lowest state of Si in the same cell, with the host's atoms taken from or given to the perfect crystal.", "known_errors": "In random cases without a gap, a second search, twice as hard and on another potential, changed the easiest direction's value by 0.03 eV on average (2% of the mean value), and by over 0.1 eV in 4 of 32, and the other direction's by 0.02 eV on average (1% of the mean value), and by over 0.1 eV in 3 of 32. In tests, mostly of metals' grain boundaries, a new search in a cell of about twice the area changed the easiest direction's value by 0.15 eV on average (8% of the mean value), and by over 0.1 eV in 7 of 12, and the other direction's by 0.13 eV on average (6% of the mean value), and by over 0.1 eV in 3 of 11. One ordered boundary or interface at 0 K isn't a real one, which is more disordered and has many routes.", "lab_check": "This sort missed its lab check, of activation energies along wires' interfaces. Differences between liners or caps were off by 0.39 eV, or 128% of their measured size. Real liners and caps are often amorphous, and ours are crystals.", "clean_interface": {"method": "r²SCAN", "surface_cells_of_wire_and_partner": [4, 1], "angle_between_their_shortest_lattice_vectors_deg": 0.0, "wire_strain_percent": 0, "partner_principal_strains_percent": [2.8, 2.8], "wire_thickness_A": 14.3, "partner_thickness_A": 10.9, "wire_atoms_in_a_full_layer": 12, "wire_atoms_added_at_the_interface": 3, "wires_outer_layers": [{"atoms": 3, "spacing_from_the_partners_first_layer_A": 0.12}, {"atoms": 12, "spacing_from_the_partners_first_layer_A": 2.1}], "pairs_across_the_interface": {"Cu-O": {"shortest_A": 1.81, "within_2.38_A": {"pairs_per_nm2": 18.1, "mean_A": 1.93}}, "Cu-Si": {"shortest_A": 2.73, "within_2.92_A": {"pairs_per_nm2": 9.0, "mean_A": 2.76}}}, "work_of_separation_J_m2": 4.25, "parted_face": "The faces keep the interface's own arrangement or number of atoms, so they aren't both perfect.", "work_of_adhesion_against_a_perfect_face_J_m2": 3.77, "work_of_parting_one_layer_within_the_wire_J_m2": 3.17, "bonds_that_the_partners_bare_face_formed_A": {"O-O": [1.61, 1.61, 1.61]}, "found_by": "learned potentials' searches over translations and the number of the wire's atoms, with the lowest forms relaxed in r²SCAN. The orientation and termination were chosen, and the interface was kept sharp."}, "doubts": ["Some of these results are doubtful; see the notes after them."], "in_the_perfect_crystal": [{"defect": "Si on a site", "searched": {"PET-MAD": {"starts": 5, "forms": 1}, "r²SCAN": {"forms": 1}}, "forms": [{"form": "A", "Si": {"neighbours_A": {"Cu": [2.52, 2.52, 2.52, 2.52, 2.52, 2.52, 2.52, 2.52, 2.52, 2.52, 2.52, 2.52]}, "next_atom_beyond_those_A": 3.6, "Voronoi_volume_A3": 11.3, "from_the_nearest_Cu_site_A": 0.0, "Bader_charge_e": 0.1}, "over_the_lowest_form_eV": {"r²SCAN": 0.0}}], "lowest_form_over_the_lowest_state_of_Si_here_eV": {"r²SCAN": 0.0, "PBEsol": 0.0, "RPBE": 0.0}}, {"defect": "Si in place of Cu, with one Cu vacancy", "searched": {"PET-MAD": {"starts": 20, "forms": 6, "paths": 10}, "r²SCAN": {"forms": 3, "paths": 2}}, "forms": [{"form": "A", "Si": {"neighbours_A": {"Cu": [2.48, 2.48, 2.48, 2.48, 2.51, 2.52, 2.52, 2.52, 2.52, 2.52, 2.53]}, "next_atom_beyond_those_A": 3.58, "Voronoi_volume_A3": 11.9, "from_the_nearest_Cu_site_A": 0.01, "Bader_charge_e": 0.1}, "emptiest_Cu_site_before_it_was_emptied": {"neighbours_A": {"Cu": [2.53, 2.53, 2.53, 2.53, 2.53, 2.53, 2.53, 2.53, 2.53, 2.53, 2.53, 2.53]}, "next_atom_beyond_those_A": 3.58, "Voronoi_volume_A3": 11.4}, "nearest_atom_to_that_site_now_A": 2.47, "Si_to_that_A": 2.52, "over_the_lowest_form_eV": {"r²SCAN": 0.0}}, {"form": "B", "Si": {"neighbours_A": {"Cu": [2.5, 2.5, 2.5, 2.5, 2.51, 2.51, 2.52, 2.52, 2.53, 2.53, 2.53, 2.53]}, "next_atom_beyond_those_A": 3.6, "Voronoi_volume_A3": 11.3, "from_the_nearest_Cu_site_A": 0.03, "Bader_charge_e": 0.09}, "emptiest_Cu_site_before_it_was_emptied": {"neighbours_A": {"Cu": [2.53, 2.53, 2.53, 2.53, 2.53, 2.53, 2.53, 2.53, 2.53, 2.53, 2.53, 2.53]}, "next_atom_beyond_those_A": 3.58, "Voronoi_volume_A3": 11.4}, "nearest_atom_to_that_site_now_A": 2.49, "Si_to_that_A": 3.54, "over_the_lowest_form_eV": {"r²SCAN": 0.04}}], "lowest_form_over_the_lowest_state_of_Si_here_eV": {"r²SCAN": 1.04, "PBEsol": 1.14, "RPBE": 0.91}, "main_hops": [{"hop": 1, "between_forms": ["A", "A"], "atoms_that_move_A": [["Cu", 2.42]], "Cu_at_the_top": {"neighbours_A": {"Si": [2.29], "Cu": [2.33, 2.35, 2.36, 2.67, 2.67, 2.76, 2.76]}, "next_atom_beyond_those_A": 3.26, "Voronoi_volume_A3": 14.3, "Bader_charge_e": 0.02}, "top_over_its_two_ends_eV": {"r²SCAN": [0.68, 0.68]}, "top_over_the_lowest_form_eV": {"r²SCAN": 0.68}}, {"hop": 2, "between_forms": ["A", "A"], "atoms_that_move_A": [["Si", 2.52]], "Si_at_the_top": {"neighbours_A": {"Cu": [2.28, 2.29, 2.29, 2.29, 2.72, 2.72, 2.72, 2.72]}, "next_atom_beyond_those_A": 3.33, "Voronoi_volume_A3": 14.1, "Bader_charge_e": 0.31}, "top_over_its_two_ends_eV": {"r²SCAN": [0.77, 0.77]}, "top_over_the_lowest_form_eV": {"r²SCAN": 0.77}}], "lowest_route_in_any_direction": {"hops_in_a_repeat": 4, "repeat_A": 2.53, "highest_hop": 2, "migration_barrier_eV": {"r²SCAN": 0.77, "PBEsol": 0.73, "RPBE": 0.65}}}, {"defect": "Si as an interstitial, or on a site beside an interstitial Cu atom", "not_calculated": "The learned potential put this defect's forms, and any routes that it found, over 1 eV above another's."}], "at_the_interface": [{"defect": "Si on a site", "searched": {"PET-MAD": {"starts": 25, "forms": 9}, "r²SCAN": {"forms": 1}}, "forms": [{"form": "A", "Si": {"height_A": 0.45, "neighbours_A": {"O": [1.62, 1.63]}, "next_atom_beyond_those_A": 2.24, "Voronoi_volume_A3": 11.4, "from_the_nearest_Cu_site_A": 0.29, "Bader_charge_e": 2.0}, "host_atoms_well_off_their_sites": 1, "over_the_lowest_form_eV": {"r²SCAN": 0.0}}], "lowest_form_over_the_lowest_state_of_Si_here_eV": {"r²SCAN": 0.0, "PBEsol": 0.0, "RPBE": 0.0}}, {"defect": "Si in place of Cu, with one Cu vacancy", "searched": {"PET-MAD": {"starts": 256, "forms": 273, "paths": 517}, "r²SCAN": {"forms": 29, "paths": 10, "further_tops_looked_at": 12}}, "forms": [{"form": "A", "Si": {"height_A": 0.52, "neighbours_A": {"O": [1.62, 1.63]}, "next_atom_beyond_those_A": 2.25, "Voronoi_volume_A3": 11.3, "from_the_nearest_Cu_site_A": 0.23, "Bader_charge_e": 2.0}, "emptiest_Cu_site_before_it_was_emptied": {"height_A": 0.73, "neighbours_A": {"O": [1.81, 1.82]}, "next_atom_beyond_those_A": 2.44, "Voronoi_volume_A3": 13.3}, "nearest_atom_to_that_site_now_A": 1.42, "Si_to_that_A": 4.98, "host_atoms_well_off_their_sites": 4, "over_the_lowest_form_eV": {"r²SCAN": 0.0}}, {"form": "B", "Si": {"height_A": 0.5, "neighbours_A": {"O": [1.62, 1.63]}, "next_atom_beyond_those_A": 2.24, "Voronoi_volume_A3": 11.2, "from_the_nearest_Cu_site_A": 0.28, "Bader_charge_e": 2.0}, "emptiest_Cu_site_before_it_was_emptied": {"height_A": 0.73, "neighbours_A": {"O": [1.81, 1.82]}, "next_atom_beyond_those_A": 2.44, "Voronoi_volume_A3": 13.3}, "nearest_atom_to_that_site_now_A": 1.38, "Si_to_that_A": 4.92, "host_atoms_well_off_their_sites": 2, "over_the_lowest_form_eV": {"r²SCAN": 0.03}}, {"form": "C", "Si": {"height_A": 0.44, "neighbours_A": {"O": [1.62, 1.63]}, "next_atom_beyond_those_A": 2.23, "Voronoi_volume_A3": 11.9, "from_the_nearest_Cu_site_A": 0.3, "Bader_charge_e": 2.0}, "emptiest_Cu_site_before_it_was_emptied": {"height_A": -1.12, "neighbours_A": {"O": [2.05]}, "next_atom_beyond_those_A": 2.52, "Voronoi_volume_A3": 11.9}, "nearest_atom_to_that_site_now_A": 2.47, "Si_to_that_A": 2.74, "host_atoms_well_off_their_sites": 1, "over_the_lowest_form_eV": {"r²SCAN": 0.04}}, {"form": "D", "Si": {"height_A": 0.44, "neighbours_A": {"O": [1.61, 1.63]}, "next_atom_beyond_those_A": 2.24, "Voronoi_volume_A3": 11.8, "from_the_nearest_Cu_site_A": 0.3, "Bader_charge_e": 2.01}, "emptiest_Cu_site_before_it_was_emptied": {"height_A": -1.14, "neighbours_A": {"O": [2.03]}, "next_atom_beyond_those_A": 2.52, "Voronoi_volume_A3": 11.7}, "nearest_atom_to_that_site_now_A": 2.47, "Si_to_that_A": 2.64, "host_atoms_well_off_their_sites": 1, "over_the_lowest_form_eV": {"r²SCAN": 0.12}}, {"form": "E", "Si": {"height_A": 0.26, "neighbours_A": {"O": [1.61, 1.69]}, "next_atom_beyond_those_A": 2.19, "Voronoi_volume_A3": 12.1, "from_the_nearest_Cu_site_A": 1.79, "Bader_charge_e": 1.79}, "emptiest_Cu_site_before_it_was_emptied": {"height_A": 0.73, "neighbours_A": {"O": [1.81, 1.82]}, "next_atom_beyond_those_A": 2.44, "Voronoi_volume_A3": 13.3}, "nearest_atom_to_that_site_now_A": 1.34, "Si_to_that_A": 2.75, "over_the_lowest_form_eV": {"r²SCAN": 0.6}}, {"form": "F", "Si": {"height_A": 0.92, "neighbours_A": {"O": [1.6, 1.7, 1.9]}, "next_atom_beyond_those_A": 2.28, "Voronoi_volume_A3": 10.2, "from_the_nearest_Cu_site_A": 1.82, "Bader_charge_e": 2.19}, "emptiest_Cu_site_before_it_was_emptied": {"height_A": -1.14, "neighbours_A": {"O": [2.03]}, "next_atom_beyond_those_A": 2.52, "Voronoi_volume_A3": 11.7}, "nearest_atom_to_that_site_now_A": 2.36, "Si_to_that_A": 2.91, "host_atoms_well_off_their_sites": 1, "over_the_lowest_form_eV": {"r²SCAN": 0.83}}, {"form": "G", "Si": {"height_A": -0.09, "neighbours_A": {"O": [1.72, 1.72]}, "next_atom_beyond_those_A": 2.34, "Voronoi_volume_A3": 13.9, "from_the_nearest_Cu_site_A": 1.62, "Bader_charge_e": 1.54}, "emptiest_Cu_site_before_it_was_emptied": {"height_A": -1.14, "neighbours_A": {"O": [2.03]}, "next_atom_beyond_those_A": 2.52, "Voronoi_volume_A3": 11.7}, "nearest_atom_to_that_site_now_A": 1.66, "Si_to_that_A": 1.66, "over_the_lowest_form_eV": {"r²SCAN": 1.45}}, {"form": "H", "Si": {"height_A": -1.08, "neighbours_A": {"O": [1.75]}, "next_atom_beyond_those_A": 2.43, "Voronoi_volume_A3": 11.7, "from_the_nearest_Cu_site_A": 0.14, "Bader_charge_e": 0.81}, "emptiest_Cu_site_before_it_was_emptied": {"height_A": -1.12, "neighbours_A": {"O": [2.05]}, "next_atom_beyond_those_A": 2.52, "Voronoi_volume_A3": 11.9}, "nearest_atom_to_that_site_now_A": 2.34, "Si_to_that_A": 2.41, "over_the_lowest_form_eV": {"r²SCAN": 1.89}}, {"form": "I", "Si": {"height_A": -0.53, "neighbours_A": {"O": [1.81, 1.82]}, "next_atom_beyond_those_A": 2.3, "Voronoi_volume_A3": 13.3, "from_the_nearest_Cu_site_A": 1.34, "Bader_charge_e": 1.4}, "emptiest_Cu_site_before_it_was_emptied": {"height_A": -1.14, "neighbours_A": {"O": [2.03]}, "next_atom_beyond_those_A": 2.52, "Voronoi_volume_A3": 11.7}, "nearest_atom_to_that_site_now_A": 1.48, "Si_to_that_A": 1.48, "over_the_lowest_form_eV": {"r²SCAN": 2.43}}], "main_hops": [{"hop": 1, "between_forms": ["F", "D"], "atoms_that_move_A": [["Si", 1.82], ["O", 0.8]], "Si_at_the_top": {"height_A": 0.83, "neighbours_A": {"O": [1.61, 1.8, 1.82]}, "next_atom_beyond_those_A": 2.26, "Voronoi_volume_A3": 9.7, "Bader_charge_e": 2.39}, "top_over_its_two_ends_eV": {"r²SCAN": [0.35, 1.07]}, "top_over_the_lowest_form_eV": {"r²SCAN": 1.19}}, {"hop": 2, "between_forms": ["E", "G"], "atoms_that_move_A": [["Cu", 2.29], ["Cu", 2.18], ["O", 0.85]], "Cu_at_the_top": {"height_A": 0.11, "neighbours_A": {"O": [1.92, 2.14], "Cu": [2.3, 2.38, 2.52]}, "next_atom_beyond_those_A": 2.54, "Voronoi_volume_A3": 13.7, "Bader_charge_e": 0.44}, "top_over_its_two_ends_eV": {"r²SCAN": [1.08, 0.23]}}, {"hop": 3, "between_forms": ["I", "one that isn't listed"], "atoms_that_move_A": [["Si", 1.2]], "Si_at_the_top": {"height_A": -0.62, "neighbours_A": {"O": [1.8, 2.12]}, "next_atom_beyond_those_A": 2.38, "Voronoi_volume_A3": 12.7, "Bader_charge_e": 1.09}, "top_over_the_lowest_form_eV": {"r²SCAN": 2.56}}, {"hop": 4, "between_forms": ["H", "I"], "atoms_that_move_A": [["Si", 1.33]], "Si_at_the_top": {"height_A": -0.7, "neighbours_A": {"O": [1.79, 2.13], "Cu": [2.36, 2.36]}, "next_atom_beyond_those_A": 2.68, "Voronoi_volume_A3": 12.7, "Bader_charge_e": 1.1}, "top_over_its_two_ends_eV": {"r²SCAN": [0.7, 0.16]}, "top_over_the_lowest_form_eV": {"r²SCAN": 2.59}}], "lowest_route_along_[-101]": {"hops_in_a_repeat": 8, "repeat_A": {"[-101]": 5.06, "[1-21]": 0.0}, "highest_hop": 2}, "lowest_route_along_[1-21]": {"hops_in_a_repeat": 13, "repeat_A": {"[-101]": 2.53, "[1-21]": 4.38}, "highest_hop": 4, "migration_barrier_eV": {"r²SCAN": 2.59, "PBEsol": 2.58, "RPBE": 2.18}}}, {"defect": "Si as an interstitial, or on a site beside an interstitial Cu atom", "searched": {"PET-MAD": {"starts": 204, "forms": 88, "paths": 361}, "r²SCAN": {"forms": 16, "paths": 10, "further_tops_looked_at": 36}}, "forms": [{"form": "A", "Si": {"height_A": 0.46, "neighbours_A": {"O": [1.64, 1.65]}, "next_atom_beyond_those_A": 2.24, "Voronoi_volume_A3": 10.6, "from_the_nearest_Cu_site_A": 0.29, "Bader_charge_e": 1.89}, "Cu_atom_farthest_off_a_site": {"height_A": 0.54, "neighbours_A": {"O": [1.94]}, "next_atom_beyond_those_A": 2.35, "Voronoi_volume_A3": 12.6, "from_the_nearest_Cu_site_A": 2.08}, "Si_to_that_A": 2.45, "host_atoms_well_off_their_sites": 2, "over_the_lowest_form_eV": {"r²SCAN": 0.0}}, {"form": "B", "Si": {"height_A": 0.5, "neighbours_A": {"O": [1.63, 1.64]}, "next_atom_beyond_those_A": 2.23, "Voronoi_volume_A3": 10.3, "from_the_nearest_Cu_site_A": 0.34, "Bader_charge_e": 1.91}, "Cu_atom_farthest_off_a_site": {"height_A": 0.54, "neighbours_A": {"O": [2.02, 2.28], "Cu": [2.4, 2.44, 2.45, 2.63], "Si": [2.59]}, "next_atom_beyond_those_A": 2.85, "Voronoi_volume_A3": 12.7, "from_the_nearest_Cu_site_A": 2.22}, "Si_to_that_A": 2.59, "host_atoms_well_off_their_sites": 2, "over_the_lowest_form_eV": {"r²SCAN": 0.01}}, {"form": "C", "Si": {"height_A": 0.51, "neighbours_A": {"O": [1.63, 1.64]}, "next_atom_beyond_those_A": 2.24, "Voronoi_volume_A3": 10.3, "from_the_nearest_Cu_site_A": 0.31, "Bader_charge_e": 1.91}, "Cu_atom_farthest_off_a_site": {"height_A": 0.58, "neighbours_A": {"O": [2.02, 2.27], "Cu": [2.41, 2.44, 2.45, 2.63], "Si": [2.59]}, "next_atom_beyond_those_A": 2.86, "Voronoi_volume_A3": 12.7, "from_the_nearest_Cu_site_A": 2.29}, "Si_to_that_A": 2.59, "host_atoms_well_off_their_sites": 8, "over_the_lowest_form_eV": {"r²SCAN": 0.04}}, {"form": "D", "Si": {"height_A": 0.51, "neighbours_A": {"O": [1.65, 1.65]}, "next_atom_beyond_those_A": 2.24, "Voronoi_volume_A3": 10.6, "from_the_nearest_Cu_site_A": 0.25, "Bader_charge_e": 1.87}, "Cu_atom_farthest_off_a_site": {"height_A": 0.57, "neighbours_A": {"O": [1.91, 2.25, 2.53], "Cu": [2.36, 2.38], "Si": [2.4]}, "next_atom_beyond_those_A": 2.67, "Voronoi_volume_A3": 12.7, "from_the_nearest_Cu_site_A": 2.1}, "Si_to_that_A": 2.4, "host_atoms_well_off_their_sites": 5, "over_the_lowest_form_eV": {"r²SCAN": 0.67}}, {"form": "E", "Si": {"height_A": 0.52, "neighbours_A": {"O": [1.63, 1.64]}, "next_atom_beyond_those_A": 2.24, "Voronoi_volume_A3": 11.4, "from_the_nearest_Cu_site_A": 0.3, "Bader_charge_e": 1.95}, "Cu_atom_farthest_off_a_site": {"height_A": 0.56, "neighbours_A": {"O": [1.96, 2.28], "Cu": [2.31, 2.47]}, "next_atom_beyond_those_A": 2.72, "Voronoi_volume_A3": 13.5, "from_the_nearest_Cu_site_A": 2.1}, "Si_to_that_A": 3.83, "host_atoms_well_off_their_sites": 3, "over_the_lowest_form_eV": {"r²SCAN": 0.92}}, {"form": "F", "Si": {"height_A": 0.26, "neighbours_A": {"O": [1.67, 1.81]}, "next_atom_beyond_those_A": 2.21, "Voronoi_volume_A3": 10.7, "from_the_nearest_Cu_site_A": 1.44, "Bader_charge_e": 1.67}, "Cu_atom_farthest_off_a_site": {"height_A": 0.57, "neighbours_A": {"O": [1.99, 2.0]}, "next_atom_beyond_those_A": 2.36, "Voronoi_volume_A3": 13.4, "from_the_nearest_Cu_site_A": 1.98}, "Si_to_that_A": 2.52, "host_atoms_well_off_their_sites": 3, "over_the_lowest_form_eV": {"r²SCAN": 1.71}}, {"form": "G", "Si": {"height_A": 0.34, "neighbours_A": {"O": [1.66, 1.74]}, "next_atom_beyond_those_A": 2.26, "Voronoi_volume_A3": 9.9, "from_the_nearest_Cu_site_A": 1.3, "Bader_charge_e": 1.81}, "Cu_atom_farthest_off_a_site": {"height_A": 0.56, "neighbours_A": {"O": [2.01, 2.21, 2.42], "Cu": [2.34, 2.5, 2.58, 2.63]}, "next_atom_beyond_those_A": 2.94, "Voronoi_volume_A3": 13.3, "from_the_nearest_Cu_site_A": 2.16}, "Si_to_that_A": 4.05, "host_atoms_well_off_their_sites": 6, "over_the_lowest_form_eV": {"r²SCAN": 1.76}}], "lowest_form_over_the_lowest_state_of_Si_here_eV": {"r²SCAN": 0.21, "PBEsol": 0.23, "RPBE": 0.38}, "main_hops": [{"hop": 1, "between_forms": ["one that isn't listed", "one that isn't listed"], "atoms_that_move_A": [["Cu", 1.85]], "Cu_at_the_top": {"height_A": 0.77, "neighbours_A": {"O": [1.88, 2.15, 2.51], "Cu": [2.35]}, "next_atom_beyond_those_A": 2.61, "Voronoi_volume_A3": 14.1, "Bader_charge_e": 0.66}, "top_over_the_lowest_form_eV": {"r²SCAN": 1.05}}, {"hop": 2, "between_forms": ["D", "E"], "atoms_that_move_A": [["Cu", 2.41]], "Cu_at_the_top": {"height_A": 0.59, "neighbours_A": {"O": [2.09, 2.53, 2.61], "Cu": [2.29, 2.49, 2.67], "Si": [2.73]}, "next_atom_beyond_those_A": 2.84, "Voronoi_volume_A3": 13.5, "Bader_charge_e": 0.45}, "top_over_its_two_ends_eV": {"r²SCAN": [0.41, 0.17]}, "top_over_the_lowest_form_eV": {"r²SCAN": 1.08}}, {"hop": 3, "between_forms": ["F", "G"], "atoms_that_move_A": [["Si", 2.48], ["O", 1.6], ["O", 1.43], ["Cu", 1.37]], "Si_at_the_top": {"height_A": 0.16, "neighbours_A": {"O": [1.66, 1.72]}, "next_atom_beyond_those_A": 2.15, "Voronoi_volume_A3": 11.4, "Bader_charge_e": 1.79}, "top_over_its_two_ends_eV": {"r²SCAN": [0.37, 0.32]}, "top_over_the_lowest_form_eV": {"r²SCAN": 2.08}}, {"hop": 4, "between_forms": ["G", "one that isn't listed"], "atoms_that_move_A": [["Cu", 1.99], ["O", 1.03]], "Cu_at_the_top": {"height_A": 0.63, "neighbours_A": {"O": [1.97, 2.09, 2.36], "Cu": [2.3]}, "next_atom_beyond_those_A": 2.61, "Voronoi_volume_A3": 14.0, "Bader_charge_e": 0.61}, "top_over_the_lowest_form_eV": {"r²SCAN": 2.09}}], "lowest_route_along_[-101]": {"hops_in_a_repeat": 9, "repeat_A": {"[-101]": 5.06, "[1-21]": 0.0}, "highest_hop": 2, "migration_barrier_eV": {"r²SCAN": 1.08, "PBEsol": 1.06, "RPBE": 1.28}}, "lowest_route_along_[1-21]": {"hops_in_a_repeat": 8, "repeat_A": {"[-101]": 2.53, "[1-21]": 4.38}, "highest_hop": 4, "migration_barrier_eV": {"r²SCAN": 2.09, "PBEsol": 1.99, "RPBE": 1.79}}}], "result": {"in the perfect crystal": {"carried_in_r²SCAN_by": "Si in place of Cu, with one Cu vacancy", "activation_energy_eV": {"r²SCAN": 1.81, "PBEsol": 1.87, "RPBE": 1.56}}, "along [-101]": {"carried_in_r²SCAN_by": "Si as an interstitial, or on a site beside an interstitial Cu atom", "activation_energy_eV": {"r²SCAN": 1.3, "PBEsol": 1.29, "RPBE": 1.66}}, "along [1-21]": {"carried_in_r²SCAN_by": "Si as an interstitial, or on a site beside an interstitial Cu atom", "activation_energy_eV": {"r²SCAN": 2.3, "PBEsol": 2.22, "RPBE": 2.16}}, "segregation_energy_eV_negative_if_bound": {"r²SCAN": -1.64, "PBEsol": -1.54, "RPBE": -1.65}, "easiest_top_over_the_lowest_state_in_the_perfect_crystal_eV": {"r²SCAN": -0.35, "PBEsol": -0.25, "RPBE": 0.01}, "easiest_direction_less_the_perfect_crystal_eV": {"r²SCAN": -0.52, "PBEsol": -0.57, "RPBE": 0.1}, "agreement": "The methods disagree on the sign. In r²SCAN and PBEsol the activation energy is lower along the interface. In RPBE the activation energy is higher along the interface. They span 0.67 eV, or 118% of the largest.", "with_the_segregation_energy_counted": {"about": "That difference plus the segregation energy is the change in the activation energy of the flux of Si, while it's dilute and in equilibrium with the perfect crystal. A strongly bound one soon fills its sites, and then gains less.", "easiest_direction_less_the_perfect_crystal_eV": {"r²SCAN": -2.16, "PBEsol": -2.11, "RPBE": -1.56}, "agreement": "The methods agree on the sign. In r²SCAN, PBEsol and RPBE that flux has a lower activation energy along the interface. They span 0.60 eV, or 28% of the largest."}, "log10_rates": {"about": "The common logarithm of (kT/h) exp(−E/kT), per second, with that activation energy as E. The prefactor is assumed, and entropies and correlation are left out, so it may be off by a few powers of ten.", "at_100_C": {"easiest direction": {"r²SCAN": -4.7, "PBEsol": -4.5, "RPBE": -9.5, "spread": 5.0}, "perfect crystal": {"r²SCAN": -11.6, "PBEsol": -12.4, "RPBE": -8.2, "spread": 4.2}}, "at_400_C": {"easiest direction": {"r²SCAN": 3.4, "PBEsol": 3.5, "RPBE": 0.7, "spread": 2.8}, "perfect crystal": {"r²SCAN": -0.4, "PBEsol": -0.9, "RPBE": 1.5, "spread": 2.4}}}}, "structures": {"of": "Si as an interstitial, or on a site beside an interstitial Cu atom, at the interface, relaxed in r²SCAN", "cell_A": [[7.585, 4.3792, 0.0], [-7.585, 4.3792, 0.0], [0.9284, 1.6236, 25.1475]], "interface_at_z_A": 12.57, "symbols": "Si Si Si O O O O O O Cu Cu Cu Cu Cu Cu Cu Cu Cu Cu Cu Cu O O O O O O Si Si Si O O O O O O Si Si Si O O O O O O Si Si Si O O O O O O Si Si Si O O O O O O Cu Cu Cu Cu Cu Cu Cu Cu Cu Cu Cu Cu Cu Cu Cu Cu Cu Cu Cu Cu Cu Cu Cu Cu Cu Cu Cu Cu Cu Cu Cu Cu Cu Cu Cu Cu Cu Cu Cu Cu Cu Cu Cu Cu Cu Cu Cu Cu Cu Cu Cu Cu Cu Cu Cu Cu Cu Cu Cu Cu Cu Cu Cu Cu Cu Cu Cu Cu Cu Cu Cu Cu Cu Cu Cu Si", "lowest_form_A": [[4.91, 5.27, 21.64], [2.38, 0.89, 21.64], [7.44, 0.89, 21.64], [4.43, 3.96, 22.44], [1.9, 8.34, 22.44], [6.96, -0.42, 22.44], [2.57, 2.06, 22.78], [7.63, 2.06, 22.78], [5.1, 6.44, 22.78], [5.28, -0.58, 23.81], [3.96, 1.52, 24.16], [1.36, 1.56, 24.25], [7.8, -0.66, 24.17], [6.41, 1.56, 24.25], [2.75, 3.8, 23.81], [1.43, 5.9, 24.16], [7.81, 3.8, 23.81], [5.28, 3.72, 24.17], [3.88, 5.94, 24.25], [2.75, 8.1, 24.17], [6.49, 5.9, 24.16], [2.47, 4.4, 13.36], [7.73, 4.21, 13.46], [4.69, -0.39, 13.96], [4.68, 2.21, 13.61], [2.46, 6.97, 14.06], [7.15, -2.02, 14.09], [5.04, 1.05, 14.66], [2.66, 5.43, 14.57], [7.71, 5.31, 14.64], [4.21, 5.41, 15.08], [1.62, 1.19, 15.18], [6.6, 1.16, 15.08], [4.13, 1.02, 16.0], [1.57, 5.09, 15.72], [6.68, 4.82, 15.82], [5.2, 5.2, 16.37], [2.59, 1.01, 16.47], [7.66, 0.94, 16.31], [4.59, 3.95, 17.17], [2.15, 8.4, 17.18], [7.17, -0.35, 17.12], [2.46, 2.28, 17.44], [7.72, 2.25, 17.25], [5.25, 6.56, 17.23], [3.5, 3.29, 18.17], [1.02, 7.68, 18.1], [6.1, -1.1, 18.08], [2.57, 4.45, 18.76], [7.6, 4.41, 18.7], [5.08, -0.03, 18.72], [4.37, 2.49, 19.27], [1.83, 6.93, 19.28], [6.94, -1.84, 19.23], [4.91, 1.1, 19.88], [2.38, 5.56, 19.92], [7.45, 5.52, 19.87], [3.83, 5.81, 20.57], [1.3, 1.38, 20.54], [6.36, 1.36, 20.53], [3.82, 0.6, 20.95], [1.31, 5.01, 20.98], [6.34, 5.01, 20.92], [5.53, -2.96, 0.99], [4.26, -0.8, 0.98], [1.75, -0.79, 1.06], [0.5, 1.44, 1.01], [6.81, -0.79, 1.06], [3.0, 1.42, 0.99], [1.73, 3.58, 0.98], [0.47, 5.8, 0.99], [5.56, 1.44, 1.01], [4.28, 3.59, 1.06], [3.03, 5.82, 1.01], [6.78, 3.58, 0.98], [6.79, 5.08, 3.04], [5.52, -1.48, 3.05], [3.01, 7.28, 3.08], [1.73, 0.71, 3.06], [0.48, 2.89, 3.08], [4.26, 0.7, 3.05], [2.99, 2.89, 3.06], [1.74, 5.08, 3.04], [6.8, 0.71, 3.05], [5.53, 2.89, 3.09], [4.27, 5.09, 3.06], [0.46, 7.27, 3.06], [0.45, 8.75, 5.11], [6.77, -2.2, 5.1], [4.26, 6.56, 5.11], [2.98, 0.0, 5.11], [1.73, 2.18, 5.13], [5.52, -0.0, 5.1], [4.24, 2.18, 5.12], [2.99, 4.37, 5.11], [0.47, 4.38, 5.11], [6.79, 2.17, 5.13], [5.51, 4.37, 5.12], [1.72, 6.56, 5.1], [1.7, 8.04, 7.15], [0.44, 1.46, 7.15], [5.5, 5.84, 7.17], [4.24, -0.7, 7.13], [2.97, 1.47, 7.21], [6.78, -0.72, 7.13], [5.51, 1.47, 7.17], [4.24, 3.65, 7.18], [1.74, 3.66, 7.18], [0.47, 5.85, 7.18], [6.76, 3.64, 7.17], [2.98, 5.84, 7.14], [2.97, 7.34, 9.14], [1.66, 0.75, 9.23], [6.76, 5.11, 9.22], [5.49, -1.43, 9.14], [4.23, 0.78, 9.25], [0.46, 2.95, 9.16], [6.76, 0.75, 9.19], [5.47, 2.95, 9.26], [3.0, 2.94, 9.33], [1.75, 5.13, 9.23], [0.44, 7.35, 9.23], [4.21, 5.12, 9.22], [4.2, 6.6, 11.16], [2.92, 0.07, 11.19], [0.41, 8.79, 11.43], [6.8, -2.11, 11.13], [5.51, 0.01, 11.22], [1.68, 2.21, 11.24], [0.41, 4.43, 11.18], [6.76, 2.19, 11.19], [4.26, 2.2, 11.5], [2.94, 4.41, 11.4], [1.69, 6.63, 11.2], [5.46, 4.48, 11.27], [6.15, 3.28, 13.32], [5.52, 6.34, 13.11], [0.94, 3.36, 13.35], [3.49, -1.04, 13.04]], "top_of_the_easiest_route_A": [[4.91, 5.27, 21.64], [2.38, 0.89, 21.64], [7.44, 0.89, 21.64], [4.43, 3.96, 22.44], [1.9, 8.34, 22.44], [6.96, -0.42, 22.44], [2.57, 2.06, 22.78], [7.63, 2.06, 22.78], [5.1, 6.44, 22.78], [5.28, -0.58, 23.81], [3.96, 1.52, 24.16], [1.36, 1.56, 24.25], [7.8, -0.66, 24.17], [6.41, 1.56, 24.25], [2.75, 3.8, 23.81], [1.43, 5.9, 24.16], [7.81, 3.8, 23.81], [5.28, 3.72, 24.17], [3.88, 5.94, 24.25], [2.75, 8.1, 24.17], [6.49, 5.9, 24.16], [2.4, 4.48, 13.48], [7.76, 3.92, 13.48], [4.99, -0.31, 13.8], [4.76, 2.35, 13.48], [2.74, 7.05, 14.25], [7.2, -2.28, 13.62], [5.1, 1.18, 14.5], [2.68, 5.48, 14.7], [7.73, 5.18, 14.45], [4.24, 5.21, 15.14], [1.61, 1.23, 15.06], [6.68, 1.32, 15.0], [4.15, 1.01, 15.81], [1.58, 5.23, 15.85], [6.74, 4.89, 15.73], [5.3, 5.17, 16.4], [2.61, 1.06, 16.32], [7.63, 1.07, 16.33], [4.77, 3.96, 17.3], [2.16, 8.48, 17.12], [7.1, -0.25, 17.07], [2.56, 2.36, 17.27], [7.67, 2.37, 17.27], [5.29, 6.58, 17.19], [3.55, 3.3, 18.15], [1.06, 7.76, 18.07], [6.1, -1.06, 18.05], [2.6, 4.46, 18.72], [7.65, 4.48, 18.7], [5.05, -0.03, 18.71], [4.3, 2.45, 19.29], [1.88, 6.96, 19.2], [6.98, -1.79, 19.19], [4.89, 1.08, 19.89], [2.39, 5.58, 19.87], [7.46, 5.58, 19.86], [3.82, 5.81, 20.57], [1.31, 1.42, 20.56], [6.34, 1.36, 20.54], [3.82, 0.56, 20.96], [1.28, 5.04, 20.91], [6.34, 5.05, 20.89], [5.54, -2.98, 1.0], [4.26, -0.82, 0.98], [1.76, -0.81, 1.07], [0.51, 1.42, 1.02], [6.81, -0.81, 1.07], [3.01, 1.39, 1.0], [1.73, 3.55, 0.98], [0.48, 5.78, 1.0], [5.56, 1.41, 1.01], [4.28, 3.57, 1.07], [3.03, 5.8, 1.01], [6.79, 3.55, 0.98], [6.8, 5.03, 3.06], [5.53, -1.54, 3.07], [3.02, 7.23, 3.1], [1.75, 0.66, 3.08], [0.49, 2.84, 3.1], [4.28, 0.65, 3.06], [3.0, 2.84, 3.07], [1.74, 5.04, 3.06], [6.81, 0.66, 3.07], [5.54, 2.84, 3.09], [4.27, 5.04, 3.07], [0.47, 7.23, 3.07], [0.48, 8.69, 5.13], [6.8, -2.28, 5.12], [4.28, 6.49, 5.14], [3.01, -0.07, 5.14], [1.75, 2.11, 5.16], [5.54, -0.08, 5.12], [4.26, 2.11, 5.12], [3.0, 4.3, 5.12], [0.48, 4.3, 5.14], [6.8, 2.11, 5.13], [5.53, 4.31, 5.12], [1.74, 6.5, 5.11], [1.74, 7.96, 7.18], [0.48, 1.38, 7.21], [5.53, 5.75, 7.21], [4.29, -0.8, 7.2], [3.01, 1.38, 7.25], [6.8, -0.84, 7.18], [5.53, 1.36, 7.15], [4.24, 3.56, 7.16], [1.74, 3.56, 7.23], [0.48, 5.76, 7.19], [6.79, 3.58, 7.16], [2.99, 5.76, 7.15], [3.01, 7.21, 9.19], [1.72, 0.63, 9.29], [6.83, 5.04, 9.28], [5.55, -1.57, 9.27], [4.28, 0.67, 9.29], [0.46, 2.83, 9.31], [6.78, 0.61, 9.17], [5.49, 2.82, 9.14], [3.02, 2.83, 9.37], [1.74, 5.01, 9.26], [0.47, 7.25, 9.21], [4.21, 5.02, 9.19], [4.27, 6.4, 11.25], [2.98, -0.11, 11.25], [0.44, 8.6, 11.47], [6.78, -2.32, 11.53], [5.53, -0.1, 11.28], [1.71, 2.06, 11.3], [0.4, 4.37, 11.28], [6.7, 2.08, 11.07], [4.24, 2.1, 11.56], [2.95, 4.29, 11.42], [1.7, 6.49, 11.22], [5.5, 4.24, 11.08], [7.72, 1.99, 13.14], [4.87, 4.93, 13.17], [0.97, 3.33, 13.41], [3.81, -1.19, 13.1]]}, "notes_on_the_results": {"doubts": ["For Si in place of Cu, with one Cu vacancy, at the interface: the host can rebuild around it into a structure that is 0.27 eV lower in r²SCAN, at the relaxations' settings. That was set aside, so its forms here are only metastable, and a route through rebuilt ones might have a lower top."]}, "run_times": ["search for forms and paths on the learned potential PET-MAD, 25 runs (107 to 139 atoms): 2 to 3,763 s each on 8 vCPUs (AMD EPYC, Intel Xeon).", "search for forms and paths on the learned potential PET-MAD, 2 runs (137 to 139 atoms): 7,720 to 8,405 s each on 16 vCPUs (AMD EPYC).", "force constants on the learned potential PET-MAD, from which DFT's optimiser starts, 22 runs (137 to 139 atoms): 45 to 405 s each on 8 vCPUs (AMD EPYC, Intel Xeon).", "r²SCAN relaxations of forms, paths and saddles in the DFT code, 27 runs (137 to 139 atoms): 17 to 364 s each on one H100.", "r²SCAN single point, with a search for lower electronic states, in the DFT code, 30 runs (107 to 139 atoms): 37 to 61 s each on one H100.", "PBEsol stresses of the perfect crystal, for its lattice, in the DFT code (1 atoms): 4 s on 16 vCPUs (AMD EPYC).", "PBEsol single point, with a search for lower electronic states, in the DFT code, 16 runs (107 to 139 atoms): 23 to 35 s each on one H100.", "RPBE stresses of the perfect crystal, for its lattice, in the DFT code (1 atoms): 5 s on 16 vCPUs (AMD EPYC).", "RPBE single point, with a search for lower electronic states, in the DFT code, 16 runs (107 to 139 atoms): 25 to 39 s each on one H100.", "r²SCAN single point, with a search for lower electronic states, in the DFT code (138 atoms): 46 s on one H200.", "PBEsol single point, with a search for lower electronic states, in the DFT code (138 atoms): 27 s on one H200.", "RPBE single point, with a search for lower electronic states, in the DFT code (138 atoms): 26 s on one H200.", "r²SCAN relaxations of forms, paths and saddles in the DFT code, 5 runs (107 to 108 atoms): 219 to 462 s each on 8 vCPUs (AMD EPYC 9755).", "r²SCAN single point, with a search for lower electronic states, in the DFT code (108 atoms): 441 s on 16 vCPUs (AMD EPYC).", "PBEsol single point, with a search for lower electronic states, in the DFT code (108 atoms): 281 s on 16 vCPUs (AMD EPYC).", "RPBE single point, with a search for lower electronic states, in the DFT code (108 atoms): 298 s on 16 vCPUs (AMD EPYC)."]}